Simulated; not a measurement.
{"formula": "K2SnCl6", "space_group": "P2_1/c", "property": "Seebeck coefficient against doping and temperature", "of": {"carriers": "electrons"}, "method": {"name": "Boltzmann equation at a constant relaxation time, on HSE06's bands with spin–orbit coupling, as our own script fitted them to its levels and r²SCAN's", "program": "The DFT code and BoltzTraP2 26.3.1", "known_error": "In our only tests with gaps over 1 eV in r²SCAN, on three oxides and TiCoSb, whose gaps reach 2.2 eV, it fell short of all 14 measured coefficients, typically by a third. Our checks add no k-points between the lines that a note describes, so a value can occasionally be off by several times what they show, above all where many bands cross near an edge, as in a supercell."}, "notes": ["Each mass is that of one parabolic band with as many electrons and the same conductivity or Seebeck coefficient.", "The values without an axis are for grains of all orientations side by side. In so low a symmetry the axes are the conductivity's principal ones, which are found anew at each doping and temperature.", "While one sign of carrier conducts, the coefficient depends on how the relaxation time changes with energy, and not on its length. The second set of values has scattering in proportion to the density of states, which in doped crystals missed measurements by more, nearly always falling short, and sometimes had the wrong sign.", "The highest power factor is sought among the dopings of 10¹⁷ to 10²¹ per cm³ that give the coefficient the carriers' own sign, and leave the Fermi level within 0.5 eV of the gap.", "Doping only moves the Fermi level in the static crystal's bands, which is crude at 10²¹ per cm³. Phonon drag and polarons are left out, and whether the crystal can be so doped or so heated isn't calculated.", "The remaining notes are on the crystal's structure and ground state.", "The gap of a halide in r²SCAN+rVV10 is typically 25 to 35% too narrow, by our tests."], "structure": {"cell": {"a": 6.971, "b": 7.027, "c": 12.095, "beta": 124.76}, "sites": [["K", "4e", 0.2633, 0.044, 0.7514], ["Sn", "2a", 0, 0, 0], ["Cl", "4e", 0.1887, 0.0006, 0.2431], ["Cl", "4e", 0.2287, 0.7197, 0.0237], ["Cl", "4e", 0.3086, 0.2065, 0.0293]], "relaxed_in": "r²SCAN+rVV10", "starting_structure": "a calculated one from the Materials Project"}, "values": {"net_doping_per_cm3": [1e+18, 1e+19, 1e+20, 1e+21], "seebeck_coefficient_microvolt_per_K": {"300 K": [-437, -244, -88, -21], "600 K": [-529, -333, -153, -41], "900 K": [-585, -387, -199, -58]}, "seebeck_coefficient_with_scattering_by_density_of_states_microvolt_per_K": {"300 K": [-388, -198, -54, 2], "600 K": [-475, -279, -104, null], "900 K": [-526, -328, -142, -3]}, "seebeck_coefficient_by_axis_microvolt_per_K": {"best conducting": {"300 K": [-437, -244, -87, null], "600 K": [-529, -333, -153, -41], "900 K": [-585, -387, -199, -59]}, "second": {"300 K": [-437, -244, -89, null], "600 K": [-530, -334, -154, null], "900 K": [-586, -389, -201, null]}, "third": {"300 K": [-436, -243, -87, -21], "600 K": [-529, -332, -152, -40], "900 K": [-583, -386, -198, -55]}}, "conductivity_over_relaxation_time_1e18_per_ohm_m_s": {"300 K": [0.042, 0.41, 3.8, 26], "600 K": [0.039, 0.38, 3.6, 25], "900 K": [0.035, 0.35, 3.4, 23]}, "conductivity_over_relaxation_time_by_axis_1e18_per_ohm_m_s": {"best conducting": {"300 K": [0.044, 0.43, 4.0, null], "600 K": [0.04, 0.4, 3.8, 27], "900 K": [0.037, 0.37, 3.5, 25]}, "second": {"300 K": [0.043, 0.43, 4.0, 27], "600 K": [0.04, 0.4, 3.8, 26], "900 K": [0.037, 0.37, 3.5, null]}, "third": {"300 K": [0.038, 0.38, 3.5, 22], "600 K": [0.035, 0.35, 3.3, 22], "900 K": [0.032, 0.32, 3.0, 20]}}, "fermi_level_above_the_conduction_band_bottom_eV": {"300 K": [-0.07, 0.0, 0.11, 0.44], "600 K": [-0.19, -0.07, 0.09, 0.42], "900 K": [-0.34, -0.16, 0.05, 0.4]}, "conductivity_mass_in_electron_masses": {"300 K": [0.67, 0.68, 0.73, 1.1], "600 K": [0.73, 0.73, 0.78, 1.1], "900 K": [0.8, 0.8, 0.84, 1.2]}, "seebeck_mass_in_electron_masses": {"300 K": [0.64, 0.65, 0.67, null], "600 K": [0.66, 0.66, 0.67, 0.69], "900 K": [0.68, 0.68, 0.69, 0.65]}, "highest_power_factor_over_relaxation_time_1e10_W_per_m_K2_s": {"300 K": 3.2, "600 K": 8.5, "900 K": 14}, "doping_at_that_power_factor_per_cm3": {"300 K": 4e+19, "600 K": 1e+20, "900 K": 2e+20}, "seebeck_coefficient_at_that_power_factor_microvolt_per_K": {"300 K": -136, "600 K": -140, "900 K": -150}, "gap_of_these_bands_eV": 4.12}, "ground_state": {"method": "r²SCAN+rVV10", "program": "dft", "energy_above_hull_meV_per_atom": 0, "magnetic_order": "none"}, "notes_on_the_results": {"notes": ["The bands are r²SCAN's, corrected by a fit to HSE06's own levels at 35 k-points. Near the edges the fit misses a point that is left out of it by about 5 meV, on average.", "The bands have a gap of 4.12 eV, against a gap of 3.28 eV in r²SCAN with spin–orbit coupling.", "Within 0.3 eV of their bottom, the conduction bands have minima at Γ (one valley).", "The sums count the calculated bands' states within 1.2 eV of the band edges, with BoltzTraP2's limit on the Fermi function's argument (fd._FD_XMAX) set to 60. For the second set, our script finds the mean squared velocity at each energy in bins of 0.005 meV, on up to eight randomly shifted k-meshes.", "BoltzTraP2 interpolated the bands from 334 k-points that symmetry leaves distinct, and misses further points near the edges by about 2 meV. The crystal's lattice planes lie up to 9.9 Å apart, so each k-point near a band edge was put on a line of 12 across the zone, at right angles to those planes. As a check, the sums were repeated with lines of half as many, and with a Fourier series that is smoother from one line to the next, each time with other random shifts. That changes the given tables of Seebeck coefficients and conductivities by 5% or less, with a coefficient's size taken as at least 86 μV/K and at most 500. Any that it changes by over 5%, or doesn't give, is null, as is an axis's coefficient wherever its conductivity is. So is any mass or power factor that rests on one, or itself changes by over 10%, or whose best doping isn't settled."]}, "run_times": {"this_property": ["r²SCAN single point (18 atoms, 24 k-points): 13 s on 4 vCPUs (AMD EPYC).", "r²SCAN single point (18 atoms, 90 k-points): 14 s on 16 vCPUs (AMD EPYC).", "r²SCAN single point with band energies, 3 runs (18 atoms, 24 k-points): from 9 s (bands at 27 k-points) to 19 s (bands at 69 k-points) on 16 vCPUs (AMD EPYC), summing to 37 s.", "r²SCAN+SOC single point with band energies, 4 runs (18 atoms, 24 k-points): from 20 s (bands at 5 k-points) to 85 s (bands at 62 k-points) on 16 vCPUs (Intel Xeon), summing to 3.6 min.", "Gaussian-process model of a hybrid's correction to the bands, 3 runs: 1 s each on 4 vCPUs (Intel Xeon), summing to 3 s.", "HSE06+SOC single point with band energies, 2 runs (18 atoms, 8 k-points, light settings): 2.8 min (bands at 12 k-points) and 3.9 min (bands at 18 k-points) on 32 vCPUs (Intel Xeon).", "r²SCAN+SOC single point with band energies, 3 runs (18 atoms, 24 k-points): from 55 s to 3.5 min (both of those: bands at 75 k-points) on 16 vCPUs (Intel Xeon), summing to 5.5 min.", "BoltzTraP2, band interpolation and Boltzmann transport, 3 runs (18 atoms, 24 bands): from 25 s (172 irreducible k-points) to 29 s (334 irreducible k-points) on 4 vCPUs (AMD EPYC), summing to 79 s.", "BoltzTraP2, band interpolation and search for valleys (18 atoms, 24 bands, 116 irreducible k-points): 3 s on 4 vCPUs (AMD EPYC).", "Together these used 6.4 vCPU-hours."]}}